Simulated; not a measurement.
{"formula": "TaB2", "space_group": "P6/mmm", "property": "surface energy and work function", "of": {"face": "(0 0 0 1)", "terminations": ["Ta, with 2 B at 1.65 Å beneath it as cut", "2 B, with Ta at 1.65 Å beneath it as cut"]}, "method": {"name": "r²SCAN on a slab", "program": "dft", "known_error": "In our r²SCAN tests, work functions were 0.2 eV too low on average and up to 0.7 (37 faces of 16 crystals), and five elements' mean surface energies within 21% of measurement; compounds' are untested."}, "notes": ["The surface stress is rough: in our test on one face of a metal, it went from 0.8 to 1.9 N/m with the mesh and the thickness.", "The cut breaks 72.6 Ta–B (2.43 Å) and 12.1 Ta–Ta (3.31 Å) bonds per nm², for the two new faces together.", "The slab's two sides differ, so its energy and stress are their means, and any pair of numbers is in the order of the terminations.", "The slab is bare and stoichiometric. A learned potential (PET-OMat) chose its cut and starting positions, from which r²SCAN relaxed it, with its middle held. A reconstruction may have been missed, and no other thickness was tried.", "The values leave out spin–orbit coupling."], "values": {"mean_surface_energy_J_per_m2": 2.6, "work_function_eV": [4.81, 6.22], "mean_tensile_surface_stress_averaged_over_directions_N_per_m": 1.9, "outer_atoms_move_out_from_slab_middle_A": [{"Ta": -0.14}, {"B": -0.06}]}, "measured": ["Measured on TaB2 (P6/mmm): work function 4.09 eV (298 K).", "Measured on TaB2 (P6/mmm): work function 4.06 eV (extrapolated to 0 K from linear high-temperature dependence)."], "structure": {"cell": {"a": 3.09, "c": 3.306}, "sites": [["Ta", "1a", 0, 0, 0], ["B", "2d", "1/3", "2/3", 0.5]], "relaxed_in": "r²SCAN", "starting_structure": "a measured one from the Crystallography Open Database", "slab": {"atoms": 15, "thickness_A": 16.5, "surface_cell": {"a": 3.09, "b": 3.09, "gamma": 120.0}}}, "ground_state": {"method": "r²SCAN", "program": "dft", "energy_above_hull_meV_per_atom": 64, "magnetic_order": "none"}, "run_times": {"this_property": ["The learned potential PET-OMat, first guess at the structure, which DFT may not use (3 atoms): 9 s on 4 vCPUs (AMD EPYC).", "The learned potential PET-OMat, screening and relaxations of candidate slabs, 3 runs (at most 112 atoms): from 18 s (1 face) to 98 s (12 faces) on 16 vCPUs, summing to 2.5 min.", "r²SCAN relaxation in a fixed cell, 3 runs (cell with vacuum): from 13 s (15 atoms, 144 k-points, 3 steps) to 98 s (36 atoms, 72 k-points, 5 steps) on 16 vCPUs, summing to 3.4 min.", "r²SCAN single point, 2 runs (cell with vacuum): 29 s (24 atoms, 324 k-points) and 33 s (36 atoms, 162 k-points) on 16 vCPUs (AMD EPYC).", "r²SCAN single point, 4 runs: from 2 s (3 atoms, 6,480 k-points) to 21 s (3 atoms, 10,368 k-points) on 4 vCPUs (AMD EPYC), summing to 49 s.", "Together these used 1.9 vCPU-hours.", "These runs were for 3 cuts of its faces together."]}}